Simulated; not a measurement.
{"formula": "SrTe3O8", "space_group": "P4_2/m", "property": "phonon spectrum", "method": {"name": "harmonic phonons by finite displacements in r²SCAN", "program": "The DFT code for the forces and phonopy 4.13 for the interpolation, with our own scripts for the force constants and sums", "known_error": "In our tests of r²SCAN on insulators without moments, the highest optical frequency at Γ, without any longitudinal shift, was typically 1.3% from the measured one (91 crystals) and the entropy at 298 K 1.2% (62), with nine in ten within about 6 and 4%, but one soft polar mode was 30% too low."}, "notes": ["The force constants are from frozen waves at 6 distinct wavevectors, on a superlattice that is at least 13 Å across.", "The LO–TO splitting is from Born charges and ε∞ found by perturbation theory with r²SCAN.", "The optical frequencies at Γ are without the shift of the longitudinal modes.", "The sums over the modes are given whether or not the crystal survives to each temperature, and leave out anharmonicity and thermal expansion.", "An instability between the calculated wavevectors could be missed, as could a weak one to a uniform strain.", "The Debye temperature is that of a Debye spectrum with the same mean frequency, and can lie far from the usual one, which rests on the sound waves.", "The dispersion's lines are in the reciprocal axes of the conventional cell, and run from Γ up to the wave that doubles the primitive cell. A point with * is interpolated, which is least sure for the lowest branches, and can make a real mode imaginary. At ζ = 0 the longitudinal modes have their shift for that direction.", "The values leave out spin–orbit coupling.", "The remaining notes are on the crystal's structure and ground state.", "The gap in r²SCAN is typically 20 to 30% too narrow, by our tests."], "caution": "Some of these results are doubtful; see the notes after them.", "values": {"has_imaginary_modes": null, "highest_frequency_cm-1": 749, "optical_frequencies_at_gamma_cm-1": [43, 43, 83, 89, 93, 93, 112, 112, 117, 139, 143, 143, 161, 161, 162, 162, 195, 195, 205, 208, 210, 217, 220, 229, 248, 263, 264, 266, 269, 269, 278, 322, 322, 346, 346, 354, 389, 393, 393, 399, 399, 433, 433, 435, 436, 443, 448, 456, 466, 485, 485, 485, 485, 526, 539, 543, 549, 576, 576, 613, 629, 649, 649, 662, 672, 720, 720, 723, 726], "highest_longitudinal_frequency_at_gamma_cm-1": 731, "frequencies_at_zone_boundary_cm-1": {"X": [7, 49, 52, 72, 79, 79, 85, 105, 107, 108, 122, 124, 135, 142, 143, 147, 153, 162, 172, 182, 197, 212, 215, 216, 217, 232, 234, 235, 259, 260, 265, 270, 270, 273, 341, 344, 347, 350, 366, 367, 380, 398, 401, 410, 412, 440, 440, 444, 451, 454, 454, 461, 485, 488, 494, 499, 542, 544, 544, 549, 580, 601, 621, 623, 650, 653, 684, 693, 712, 722, 728, 734], "M": [47, 47, 66, 73, 81, 81, 87, 87, 94, 99, 110, 119, 134, 147, 157, 160, 162, 162, 179, 186, 186, 216, 216, 223, 223, 225, 234, 234, 260, 260, 263, 274, 274, 274, 317, 330, 338, 349, 368, 368, 371, 393, 398, 414, 426, 426, 442, 452, 452, 456, 456, 458, 479, 480, 492, 494, 544, 544, 546, 546, 584, 595, 624, 624, 649, 663, 663, 666, 724, 724, 732, 749], "Z": [56, 56, 67, 67, 71, 71, 98, 98, 113, 113, 116, 116, 136, 136, 143, 143, 163, 163, 178, 178, 199, 199, 214, 214, 226, 226, 247, 247, 281, 281, 289, 289, 301, 301, 334, 334, 340, 340, 370, 370, 388, 388, 410, 410, 437, 437, 438, 438, 447, 447, 473, 473, 480, 480, 527, 527, 560, 560, 592, 592, 603, 603, 627, 627, 640, 640, 702, 702, 712, 712, 726, 726], "R": [56, 58, 74, 80, 85, 86, 108, 113, 118, 119, 121, 124, 127, 130, 144, 156, 160, 168, 176, 181, 191, 195, 202, 209, 229, 236, 239, 240, 274, 275, 292, 300, 300, 302, 328, 340, 343, 353, 355, 362, 381, 391, 400, 407, 409, 420, 422, 439, 461, 467, 468, 474, 476, 476, 538, 544, 557, 567, 593, 593, 595, 606, 617, 621, 655, 655, 694, 702, 704, 715, 718, 721], "A": [66, 66, 72, 72, 89, 89, 90, 90, 107, 107, 124, 124, 128, 128, 163, 163, 166, 166, 178, 178, 198, 198, 211, 211, 227, 227, 247, 247, 283, 283, 288, 288, 304, 304, 335, 335, 338, 338, 358, 358, 382, 382, 401, 401, 415, 415, 447, 447, 454, 454, 473, 473, 481, 481, 527, 527, 566, 566, 594, 594, 604, 604, 627, 627, 641, 641, 676, 676, 718, 718, 729, 729]}, "dispersion_cm-1": {"(ζ, 0, 0)": {"ζ = 0": [0, 0, 0, 43, 43, 83, 89, 93, 103, 112, 117, 125, 139, 143, 143, 161, 162, 162, 169, 195, 205, 208, 210, 214, 217, 220, 229, 248, 263, 264, 266, 269, 269, 278, 322, 346, 346, 353, 354, 389, 393, 396, 399, 399, 433, 435, 436, 443, 448, 456, 464, 466, 485, 485, 485, 526, 527, 539, 543, 549, 576, 603, 613, 629, 649, 662, 672, 694, 720, 723, 726, 731], "ζ = 1/4*": [6, 35, 46, 54, 59, 81, 81, 104, 108, 112, 113, 125, 134, 143, 146, 155, 158, 162, 171, 190, 201, 210, 210, 218, 219, 223, 228, 245, 261, 262, 266, 270, 270, 274, 328, 345, 346, 356, 357, 380, 387, 394, 400, 406, 421, 438, 439, 445, 449, 455, 461, 462, 485, 487, 487, 512, 537, 540, 546, 548, 578, 602, 616, 627, 648, 658, 677, 694, 716, 723, 727, 733], "ζ = 1/2": [7, 49, 52, 72, 79, 79, 85, 105, 107, 108, 122, 124, 135, 142, 143, 147, 153, 162, 172, 182, 197, 212, 215, 216, 217, 232, 234, 235, 259, 260, 265, 270, 270, 273, 341, 344, 347, 350, 366, 367, 380, 398, 401, 410, 412, 440, 440, 444, 451, 454, 454, 461, 485, 488, 494, 499, 542, 544, 544, 549, 580, 601, 621, 623, 650, 653, 684, 693, 712, 722, 728, 734]}, "(ζ, ζ, 0)": {"ζ = 0": [0, 0, 0, 43, 43, 83, 89, 93, 103, 112, 117, 125, 139, 143, 143, 161, 162, 162, 169, 195, 205, 208, 210, 214, 217, 220, 229, 248, 263, 264, 266, 269, 269, 278, 322, 346, 346, 353, 354, 389, 393, 396, 399, 399, 433, 435, 436, 443, 448, 456, 464, 466, 485, 485, 485, 526, 527, 539, 543, 549, 576, 603, 613, 629, 649, 662, 672, 694, 720, 723, 726, 731], "ζ = 1/4*": [24, 36, 49, 65, 67, 82, 84, 95, 106, 109, 119, 130, 138, 139, 142, 153, 156, 169, 174, 188, 190, 212, 218, 218, 219, 226, 228, 242, 260, 261, 266, 267, 272, 275, 327, 342, 348, 350, 360, 376, 381, 392, 400, 409, 426, 433, 439, 448, 449, 456, 458, 460, 482, 484, 490, 505, 541, 541, 547, 547, 579, 600, 618, 626, 649, 657, 666, 690, 721, 723, 728, 741], "ζ = 1/2": [47, 47, 66, 73, 81, 81, 87, 87, 94, 99, 110, 119, 134, 147, 157, 160, 162, 162, 179, 186, 186, 216, 216, 223, 223, 225, 234, 234, 260, 260, 263, 274, 274, 274, 317, 330, 338, 349, 368, 368, 371, 393, 398, 414, 426, 426, 442, 452, 452, 456, 456, 458, 479, 480, 492, 494, 544, 544, 546, 546, 584, 595, 624, 624, 649, 663, 663, 666, 724, 724, 732, 749]}, "(0, 0, ζ)": {"ζ = 0": [0, 0, 0, 43, 43, 83, 89, 93, 93, 112, 112, 118, 139, 143, 143, 161, 161, 162, 162, 195, 195, 205, 208, 210, 220, 229, 247, 248, 264, 266, 269, 269, 278, 322, 322, 340, 346, 346, 389, 393, 393, 399, 399, 409, 433, 433, 435, 436, 443, 456, 465, 466, 485, 485, 485, 485, 526, 539, 543, 576, 576, 613, 629, 649, 649, 662, 672, 720, 720, 721, 723, 726], "ζ = 1/4*": [23, 23, 58, 58, 86, 87, 87, 99, 105, 105, 114, 126, 126, 131, 141, 146, 146, 173, 173, 194, 199, 202, 212, 212, 216, 230, 249, 250, 273, 275, 282, 282, 298, 311, 311, 337, 344, 344, 378, 388, 388, 395, 407, 407, 436, 436, 436, 437, 444, 454, 470, 470, 480, 480, 524, 524, 526, 529, 572, 577, 577, 611, 631, 644, 644, 655, 679, 717, 717, 721, 724, 727], "ζ = 1/2": [56, 56, 67, 67, 71, 71, 98, 98, 113, 113, 116, 116, 136, 136, 143, 143, 163, 163, 178, 178, 199, 199, 214, 214, 226, 226, 247, 247, 281, 281, 289, 289, 301, 301, 334, 334, 340, 340, 370, 370, 388, 388, 410, 410, 437, 437, 438, 438, 447, 447, 473, 473, 480, 480, 527, 527, 560, 560, 592, 592, 603, 603, 627, 627, 640, 640, 702, 702, 712, 712, 726, 726]}}, "density_of_states": {"bin_width_cm-1": 40, "percent_of_modes": [1, 5, 9, 9, 6, 7, 6, 4, 6, 5, 7, 8, 3, 5, 4, 4, 4, 3, 4]}, "mean_frequency_cm-1": 350, "mean_frequency_by_element_cm-1": {"Sr": 123, "Te": 206, "O": 433}, "debye_temperature_of_the_mean_frequency_K": 672, "widest_gap_cm-1": 6, "branch_groups": [{"branches": 28, "range_cm-1": [0, 253], "kinetic_energy_percent": {"Te": 47, "O": 32, "Sr": 21}}, {"branches": 44, "range_cm-1": [259, 749], "kinetic_energy_percent": {"O": 89, "Te": 11}}], "zero_point_energy_meV_per_atom": 65.1, "vibrational_free_energy_meV_per_atom": {"50 K": 65, "100 K": 63, "200 K": 53, "298 K": 35, "600 K": -55, "1000 K": -230}, "vibrational_entropy_J_per_K_mol_atoms": {"50 K": 1.8, "100 K": 5.7, "200 K": 13.7, "298 K": 20.6, "600 K": 35.7, "1000 K": 47.8}, "isochoric_heat_capacity_J_per_K_mol_atoms": {"50 K": 3.5, "100 K": 8.2, "200 K": 15.3, "298 K": 19.2, "600 K": 23.2, "1000 K": 24.3}, "isochoric_specific_heat_at_298_K_J_per_g_K": 0.384, "mean_on_site_force_constant_N_per_m": {"Sr": 104, "Te": 462, "O": 206}, "rms_displacement_along_one_axis_at_298_K_Å": null, "rms_displacement_along_one_axis_at_0_K_Å": null, "rms_displacement_by_axis_at_298_K_Å": null}, "structure": {"cell": {"a": 6.87, "c": 6.776}, "sites": [["Sr", "2e", 0, 0, 0.25], ["Te", "2c", 0, 0.5, 0], ["Te", "4j", 0.436, 0.2169, 0], ["O", "4j", 0.119, 0.2453, 0], ["O", "4j", 0.3231, 0.9541, 0], ["O", "8k", 0.1852, 0.5901, 0.1947]], "relaxed_in": "r²SCAN", "starting_structure": "a measured one from the Crystallography Open Database"}, "ground_state": {"method": "r²SCAN", "program": "dft", "energy_above_hull_meV_per_atom": 0, "magnetic_order": "none"}, "notes_on_the_results": {"notes": ["The mode of 7 cm⁻¹ at X is within the calculation's noise of zero, and so might be imaginary.", "The zone's boundary is listed only where a wave doubles the cell. The softest mode there has 53% of its kinetic energy on Sr, 25% on O and 22% on Te. Sr moves furthest.", "A mode at Γ or on the zone's boundary is too soft, beside the calculation's noise, to be sure of its frequency or that it's real, so the displacements are unsettled and may be far off, and the sums at 50 to 200 K are less sure than the rest."]}, "run_times": {"this_property": ["r²SCAN single point (24 atoms, 4×4×4 k-mesh): 12 s on 4 vCPUs (AMD EPYC).", "r²SCAN single point, 97 runs: from 13 s (24 atoms, 4×4×4 k-mesh) to 50 s (48 atoms, 32 k-points) on 16 vCPUs (AMD EPYC), summing to 47 min.", "r²SCAN DFPT permittivity and Born charges with their ground state (24 atoms, 36 k-points, further k-points of its own for the field's response): 2.5 min on 4 vCPUs (Intel Xeon 6975P-C).", "phonopy, phonon spectrum and thermal properties from given force constants (24 atoms): 7 s on 4 vCPUs (Intel Xeon).", "phonopy, phonon density of states from given force constants (24 atoms): 2 s on 4 vCPUs (Intel Xeon).", "phonopy, phonon dispersion from given force constants (24 atoms): 2 s on 4 vCPUs (Intel Xeon).", "Together these used 13 vCPU-hours."]}}